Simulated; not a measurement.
{"formula": "AgF2", "space_group": "Pbca", "property": "dielectric response", "method": {"name": "r²SCAN finite displacements for the vibrations and the Born charges, by forces and Berry phases, and HSE06 perturbation theory for the electronic permittivity, at 0 K, in its magnetic order", "program": "dft", "known_error": "In our tests of this method on magnetic insulators in which HSE06 gave a value, most of them with a U, the electronic permittivity was typically 5% from the measured one (12 crystals, whose mean errors reached 10%), and the static one typically 7% (15, many measured at room temperature, whose mean errors reached 21%), but no tested crystal had a moment on a 4d or 5d metal."}, "notes": ["Perturbation theory here doesn't take r²SCAN with spin, so the electronic permittivity is HSE06's, on the same structure.", "The indices and the reflectance, at normal incidence, hold well below the gap and above the vibrations, and the polarisability is by Clausius and Mossotti's relation. A single permittivity is a mean over directions, and the single index and the reflectance follow from the mean electronic permittivity. The principal indices are listed lowest first, and the birefringence is their spread.", "Tensors have x along a and y in the plane of a and b, and a Born tensor is that of the atom at its site's listed position, with a row for each direction of the field.", "The listed frequencies are harmonic, at Γ and transverse, with each degenerate set given once. Stability away from Γ wasn't calculated.", "The remaining notes are on the crystal's structure and ground state.", "r²SCAN can choose the wrong magnetic order, or give one to a crystal that really has none."], "caution": "Some of these results are doubtful; see the notes after them.", "structure": {"cell": {"a": 5.145, "b": 5.622, "c": 5.782}, "sites": [["Ag", "4a", 0, 0, 0], ["F", "8c", 0.1872, 0.1978, 0.37]], "relaxed_in": "r²SCAN", "starting_structure": "a measured one from the Crystallography Open Database"}, "values": {"static_permittivity": 7.62, "electronic_permittivity": 3.77, "ionic_permittivity": 3.84, "refractive_index": 1.94, "principal_refractive_indices": [1.615, 2.042, 2.133], "birefringence": 0.518, "reflectance_below_the_gap": 0.103, "electronic_polarisability_Å3_per_formula_unit": 4.8, "static_permittivity_tensor": [[7.6, 0, 0], [0, 6.93, 0], [0, 0, 8.31]], "electronic_permittivity_tensor": [[4.17, 0, 0], [0, 4.55, 0], [0, 0, 2.61]], "born_charges_e": [{"site": "Ag", "mean": 2.38, "tensor": [[2.66, 0.26, -0.66], [-0.2, 2.78, 0.05], [-0.33, 0.03, 1.69]]}, {"site": "F", "mean": -1.19, "tensor": [[-1.33, 0.74, -0.12], [0.83, -1.39, -0.07], [-0.05, -0.14, -0.85]]}], "infrared_active_frequencies_cm-1": [31, 88, 93, 129, 134, 154, 167, 180, 187, 294, 296, 330, 441, 449, 453], "permittivity_that_each_adds": [0.63, 0.19, 0.01, 0.98, 0.0, 0.02, 0.07, 0.36, 0.02, 0.28, 0.07, 0.01, 0.69, 0.52, 0.0], "other_optical_frequencies_cm-1": [55, 74, 95, 114, 123, 157, 170, 189, 210, 232, 240, 280, 306, 310, 327, 380, 382, 457], "highest_polar_longitudinal_frequency_cm-1": 532}, "ground_state": {"method": "r²SCAN", "program": "dft", "energy_above_hull_meV_per_atom": 0, "magnetic_order": "antiferromagnetic"}, "notes_on_the_results": {"notes": ["Of the 3.84 that the ions add to the mean permittivity, 0.98 comes from the vibration at 129 cm⁻¹ (kinetic energy 63% Ag and 37% F), 0.69 from that at 441 cm⁻¹ (83% F and 17% Ag) and 0.63 from that at 31 cm⁻¹ (68% Ag and 32% F). The polar vibrations' mean frequency, weighted by what each adds and taken over inverse squares, is 71 cm⁻¹.", "The lowest optical vibration's kinetic energy is 68% Ag and 32% F, and the highest one's 85% F and 15% Ag.", "Where the gap without exact exchange is narrow or closed, as it is here, HSE06's electronic permittivity can be far off.", "Whether it has a gap depends on its magnetic state, since it is a metal in at least one other that was tried.", "The structure's symmetry forbids piezoelectricity.", "For comparison, the crystal was relaxed again and calculated wholly in PBEsol, with a U of 5 eV on Ag. Its volume there is 0.2% larger. That gives a mean electronic permittivity of 4.88 and a static one of 8.52, with the lowest vibration at 29 cm⁻¹. That relaxation, and any run in PBEsol with phonons or Berry phases, count in this record's times, but not in its values.", "The remaining notes are on the crystal's structure and ground state.", "Without a U, the gap in r²SCAN of a compound with moments on an open d shell can be several times too narrow."]}, "run_times": {"this_property": ["r²SCAN finite-difference Γ-point phonons with their ground state (12 atoms, 128 k-points, spin-polarised): 4.8 min on 16 vCPUs (AMD EPYC).", "r²SCAN single point with Berry-phase polarisation, 10 runs (12 atoms, 7×7×7 k-mesh, spin-polarised): 45 s to 1.9 min each on 16 vCPUs (AMD EPYC), summing to 15 min.", "HSE06 single point (12 atoms, 54 k-points, spin-polarised): 31 s on 16 vCPUs (AMD EPYC).", "HSE06 DFPT permittivity and Born charges with their ground state (12 atoms, 54 k-points, 96-point k-mesh for the field's response in a reduced basis, 3×3×3 k-mesh for the exact exchange in that response, spin-polarised): 69 min on 32 vCPUs (AMD EPYC).", "PBEsol+U single point, 4 runs (12 atoms, spin-polarised): from 8 s to 10 s (both of those: 54 k-points) on 4 vCPUs (AMD EPYC), summing to 34 s.", "PBEsol+U search for the lowest filling of the orbitals, 2 runs (12 atoms, 3×3×3 k-mesh, spin-polarised, light settings): 4 to 9 s each on 4 vCPUs (AMD EPYC).", "PBEsol+U relaxation (12 atoms, 54 k-points, spin-polarised, 7 steps): 22 s on 4 vCPUs (AMD EPYC).", "PBEsol+U relaxation (12 atoms, 240 k-points, spin-polarised, 2 steps): 11 s on 16 vCPUs (AMD EPYC).", "PBEsol+U single point with band energies, 3 runs (12 atoms, 240 k-points, spin-polarised): from 11 s (bands at 81 k-points) to 13 s (bands at 132 k-points) on 16 vCPUs, summing to 36 s.", "PBEsol+U DFPT Γ-point phonons, permittivity and Born charges with their ground state (12 atoms, 128 k-points, 128-point k-mesh for the field's response in a reduced basis, spin-polarised): 7.8 min on 16 vCPUs (AMD EPYC).", "Together these used 44 vCPU-hours."]}}